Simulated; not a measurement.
{"formula": "AcCdCr2O8", "space_group": "I-4m2", "property": "refractive index and optical absorption", "method": {"name": "r²SCAN+U by independent particles, moved to HSE06's gap, without excitons, local fields, phonons or spin–orbit coupling", "program": "dft", "known_error": "We have no test on magnets, and in our tests on 54 other crystals with direct gaps over 1.2 eV, it missed the refractive index measured below the gap by 3% on average."}, "notes": ["Spin–orbit coupling, which is left out, may change the gap and this spectrum.", "HSE06 can hold up moments and open a false gap in a compound that is really a metal, as many with one d electron or a mixed valence are.", "The onsets share the error of HSE06's gap. In our tests on 44 magnetic insulators of 3d metals, HSE06 missed the measured gap, mostly an edge of absorption, by 0.7 eV on average, and was usually too wide.", "The remaining notes are on the crystal's structure and ground state.", "r²SCAN+U can choose the wrong magnetic order, or give one to a crystal that really has none."], "caution": "Some of these results are doubtful; see the notes after them.", "structure": {"cell": {"a": 7.444, "c": 6.5}, "sites": [["Cd", "2a", 0, 0, 0], ["Cr", "2b", 0, 0, 0.5], ["Cr", "2c", 0, 0.5, 0.25], ["Ac", "2d", 0, 0.5, 0.75], ["O", "8i", 0.1752, 0, 0.3351], ["O", "8i", 0.3233, 0, 0.9026]], "relaxed_in": "r²SCAN+U (U = 1 eV on Cr)", "starting_structure": "a calculated one from the Alexandria database"}, "values": {"refractive_index_at_long_wavelengths": 2.2, "electronic_permittivity": 4.85, "refractive_index_at_589_nm": 2.38, "refractive_index_at_589_nm_by_polarisation": {"across c": 1.82, "along c": 3.32}, "birefringence_at_long_wavelengths": 0.305, "birefringence_at_589_nm": 1.792, "abbe_number": null, "onset_of_direct_absorption_at_1_per_μm_eV": 1.87, "onset_above_band_gap_eV": 0.13, "onset_of_direct_absorption_at_10_per_μm_eV": 2.01, "direct_absorption_at_589_nm_per_μm": 37, "efficiency_of_an_ideal_solar_cell_0.5_μm_thick_by_direct_absorption_percent": 21.2}, "ground_state": {"method": "r²SCAN+U", "program": "dft", "energy_above_hull_meV_per_atom": 70, "magnetic_order": "antiferromagnetic"}, "notes_on_the_results": {"notes": ["Every transition is moved up by 1.41 eV, which makes the least direct gap 1.81 eV, as in HSE06. The band gap in HSE06 is 1.74 eV, and without phonons nothing is absorbed between the two.", "The transition across r²SCAN+U's least direct gap is forbidden or nearly so: its Kane energy 2|p|²/m is under 0.01 eV. No transition at that point up to 3.0 eV higher has a mean Kane energy of 1 eV.", "The polarisations' onsets lie close together: their spread, from where one reaches 1 per μm to where all do, is 0.08 eV.", "Up to 9 eV, the mean ε₂, smoothed by 0.1 eV, has 5 peaks, of which the lowest in energy and the most prominent are 4.5 at 2.1 eV, 2.2 at 2.7 eV, 4.2 at 5.4 eV and 5.7 at 7.2 eV.", "Light of 589 nm lies above the direct gap, so the index there is the real part of a complex one, which we haven't tested and which can change fast with the wavelength. The mean index doesn't rise from 656 nm to 486, where it is 2.76 and 2.32, so it has no Abbe number.", "Sunlight (AM1.5G) offers 21.2 mA/cm² above the band gap of 1.74 eV, of which a film 500 nm thick on a mirror, with no reflection at its front, absorbs 16.0 by direct transitions. With only the radiative loss of a perfect absorber with that gap, a film's efficiency would be 21.2%. That is as uncertain as the absorption near the edge.", "The shift exceeds the gap that it corrects, so the strength of the absorption near the edge is uncertain. Where that absorption is strong, the index is uncertain too, even at long wavelengths. In a magnet one shift for all transitions is crude, and those within an ion's own shell, which colour many such crystals, are missing.", "The order of its spins splits polarisations that the given structure makes alike, so the spread of the onsets is unsure, and the birefringence may owe something to that order.", "The remaining notes are on the crystal's structure and ground state.", "In our tests on oxides of tetravalent or pentavalent Cr, so narrow a gap in r²SCAN with a U was typically a quarter of HSE06's. So it may be several times too narrow, though the only one that we could set against measurement was too wide."]}, "run_times": {"this_property": ["HSE06 single point (24 atoms, 16 k-points, spin-polarised): 40 s on 32 vCPUs (Intel Xeon).", "r²SCAN+U single point with independent-particle optics, 2 runs (24 atoms, 256 k-points, spin-polarised): 7.8 min (1 k-point for the optics, 72 empty bands) and 91 min (120 empty bands, k·p interpolation between the k-points) on 16 vCPUs (Intel Xeon).", "Together these used 27 vCPU-hours."]}}